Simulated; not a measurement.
{"formula": "Au5Al2Sn2", "space_group": "P-1", "property": "plasma frequency and Fermi velocity", "method": {"name": "r²SCAN", "program": "The DFT code and BoltzTraP2 26.3.1", "known_error": "In our tests on 28 metals, its plasma frequencies missed the measured ones by 13% in the median and were mostly too high, most of all in the magnets Fe and FeSn, at 1.7 and 2.6 times the measured."}, "notes": ["BoltzTraP2 interpolated the bands from 4802 irreducible k-points. The sums over the Fermi surface are at 300 K, without spin–orbit coupling. The plasma frequency is Drude's, unscreened. All electrons are taken to have one mean free path λ, which isn't calculated. Correlations that make electrons heavier are left out."], "values": {"plasma_frequency_eV": 5.33, "rms_fermi_velocity_1e5_m_per_s": 8.1, "resistivity_times_mean_free_path_1e-16_ohm_m2": 14.7, "lowest_plasma_frequency_eV": 4.71, "highest_plasma_frequency_eV": 5.8, "resistivity_times_mean_free_path_along_best_axis_1e-16_ohm_m2": 12.7, "resistivity_times_mean_free_path_along_worst_axis_1e-16_ohm_m2": 18.1}, "structure": {"cell": {"a": 4.359, "b": 6.875, "c": 6.795, "alpha": 77.19, "beta": 77.33, "gamma": 75.13}, "sites": [["Au", "1a", 0, 0, 0], ["Au", "2i", 0.1428, 0.4686, 0.2989], ["Au", "2i", 0.4161, 0.0362, 0.2949], ["Al", "2i", 0.0292, 0.1705, 0.6024], ["Sn", "2i", 0.3736, 0.32, 0.9189]], "relaxed_in": "r²SCAN", "starting_structure": "a calculated one from the Alexandria database"}, "ground_state": {"method": "r²SCAN", "program": "dft", "energy_above_hull_meV_per_atom": 79, "magnetic_order": "none"}, "notes_on_the_results": {"notes": ["The plasma frequency is 5.80 eV at 7° from [111], 5.44 at 18° from the normal to the bc plane and 4.71 at 10° from [01−1], with a root mean square of 5.33. On their own k-mesh, these sums have 0.35 states per eV and atom at the Fermi level.", "The resistivity times λ is 12.7 × 10⁻¹⁶ Ω m² at 8° from [111], 14.2 at 27° from the normal to the bc plane and 18.1 at 15° from [01−1], with a harmonic mean of 14.7."]}, "run_times": {"this_property": ["r²SCAN single point with band energies, 11 runs (9 atoms, 270 k-points): from 13 s (bands at 218 k-points) to 30 s (bands at 809 k-points) on 16 vCPUs, summing to 3.9 min.", "BoltzTraP2, band interpolation and Boltzmann transport, 3 runs (9 atoms, 6 bands): from 10 s (218 irreducible k-points) to 12 s (1,618 irreducible k-points) on 4 vCPUs (AMD EPYC), summing to 32 s.", "BoltzTraP2, band interpolation and Boltzmann transport (9 atoms, 6 bands, 4,802 irreducible k-points): 48 s on 32 vCPUs (Intel Xeon).", "Together these used 90 vCPU-minutes."]}}